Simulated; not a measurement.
{"formula": "Ba3MgZn7", "space_group": "Cmcm", "property": "electric field gradients and quadrupole couplings", "method": {"name": "r²SCAN", "program": "dft", "known_error": "In our tests on 74 crystals, 83 quadrupole couplings of various elements lay typically 10% from the measured ones, and within 25% four times in five, though small ones can be far off."}, "notes": ["The gradients are for atoms at rest. Vzz is the tensor's principal value of largest size. A coupling is the size of eQVzz/h, for the isotope's tabulated quadrupole moment Q (Stone, IAEA, INDC(NDS)-0833, 2021). A site's number counts its element's sites in the structure's order."], "caution": "Some of these results are doubtful; see the notes after them.", "values": {"sites": {"Ba1": {"Vzz_1e21_V_per_m2": -9.08, "asymmetry": 0.15, "isotope": "137Ba", "quadrupole_coupling_size_MHz": 51.8, "highest_NQR_line_MHz": 26.0}, "Ba2": {"Vzz_1e21_V_per_m2": -5.64, "asymmetry": 0.94, "isotope": "137Ba", "quadrupole_coupling_size_MHz": 32.2, "highest_NQR_line_MHz": 18.3}, "Mg": {"Vzz_1e21_V_per_m2": null}, "Zn1": {"Vzz_1e21_V_per_m2": -3.92, "asymmetry": 0.53, "Vzz_axis": "along c", "isotope": "67Zn", "quadrupole_coupling_size_MHz": 11.6, "highest_NQR_line_MHz": 3.31}, "Zn2": {"Vzz_1e21_V_per_m2": 3.35, "asymmetry": 0.51, "Vzz_axis": "at 87° to its shortest bond (to Zn)", "isotope": "67Zn", "quadrupole_coupling_size_MHz": 9.89, "highest_NQR_line_MHz": 2.84}, "Zn3": {"Vzz_1e21_V_per_m2": 4.51, "asymmetry": 0.21, "Vzz_axis": "along a", "isotope": "67Zn", "quadrupole_coupling_size_MHz": 13.3, "highest_NQR_line_MHz": 3.95}, "Zn4": {"Vzz_1e21_V_per_m2": 4.68, "asymmetry": 0.22, "Vzz_axis": "along a", "isotope": "67Zn", "quadrupole_coupling_size_MHz": 13.8, "highest_NQR_line_MHz": 4.11}}}, "structure": {"cell": {"a": 4.37, "b": 21.294, "c": 12.96}, "sites": [["Ba", "4c", 0, 0.2409, 0.25], ["Ba", "8f", 0, 0.1062, 0.5558], ["Mg", "4c", 0, 0.0505, 0.25], ["Zn", "4c", 0, 0.4521, 0.25], ["Zn", "8f", 0, 0.2722, 0.5346], ["Zn", "8f", 0, 0.3706, 0.6536], ["Zn", "8f", 0, 0.481, 0.594]], "relaxed_in": "r²SCAN", "starting_structure": "a calculated one from the Alexandria database"}, "ground_state": {"method": "r²SCAN", "program": "dft", "energy_above_hull_meV_per_atom": 34, "magnetic_order": "none"}, "notes_on_the_results": {"notes": ["In 10²¹ V/m², Vzz comes out as −0.08 (asymmetry 0.91) at Mg. That isn't given as a value, since it changes much with the k-points.", "At Zn1, a coarser mesh of k-points changes the gradient by 6%.", "At Zn2, a coarser mesh of k-points changes the gradient by 6%.", "At Ba1 and Ba2, a coarser mesh of k-points may change the gradient by up to a quarter, or by 0.04 × 10²¹ V/m² where it is small.", "Where the asymmetry is near 1, Vzz's sign and axis say little."]}, "run_times": {"this_property": ["r²SCAN single point with electric field gradients, 2 runs (22 atoms): 16 s (160 k-points) and 25 s (375 k-points) on 16 vCPUs (AMD EPYC)."]}}